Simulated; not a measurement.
{"formula": "C24H22CoN8O4S2", "space_group": "P-1", "property": "magnetic ordering temperature, exchange couplings and magnons", "method": {"name": "r²SCAN+rVV10 fit to collinear orders' energies, with a classical Monte Carlo", "program": "The DFT code and UppASD 6.0.2", "known_error": "On insulators in our tests, it came within a quarter of the measured ordering temperature for 8 of 17, and was mostly too high."}, "notes": ["These values belong to the calculated collinear order, which may well not be the real one, and another order would have others.", "The couplings are from the energies of collinear orders, with the relaxed crystal held. 12 runs were made, in cells of up to 122 atoms. The k-meshes have 8 to 12 points.", "The remaining notes are on the crystal's structure and ground state.", "Without a U, the gap in r²SCAN+rVV10 of a compound with moments on an open d shell can be several times too narrow.", "r²SCAN+rVV10 can choose the wrong magnetic order, or give one to a crystal that really has none."], "caution": "Some of these results are doubtful; see the notes after them.", "structure": {"cell": {"a": 6.893, "b": 9.25, "c": 10.581, "alpha": 80.89, "beta": 76.13, "gamma": 71.66}, "sites": [["Co", "1a", 0, 0, 0], ["C", "2i", 0.0553, 0.9151, 0.7227], ["C", "2i", 0.1054, 0.7073, 0.8739], ["C", "2i", 0.1033, 0.824, 0.6212], ["C", "2i", 0.1588, 0.6067, 0.7794], ["C", "2i", 0.1577, 0.6651, 0.6493], ["C", "2i", 0.1684, 0.5945, 0.4326], ["C", "2i", 0.2592, 0.4695, 0.3428], ["C", "2i", 0.2622, 0.5132, 0.21], ["C", "2i", 0.2969, 0.1704, 0.7987], ["C", "2i", 0.3354, 0.3151, 0.3823], ["C", "2i", 0.3453, 0.4012, 0.1235], ["C", "2i", 0.4127, 0.2112, 0.288], ["O", "2i", 0.0575, 0.7185, 0.3967], ["O", "2i", 0.2835, 0.8635, 0.0442], ["N", "2i", 0.0555, 0.8594, 0.8475], ["N", "2i", 0.1559, 0.136, 0.8692], ["N", "2i", 0.2168, 0.5621, 0.5544], ["N", "2i", 0.4197, 0.2526, 0.1608], ["H", "2i", 0.0174, 0.0384, 0.7035], ["H", "2i", 0.1007, 0.6665, 0.9761], ["H", "2i", 0.1018, 0.8751, 0.5225], ["H", "2i", 0.2002, 0.4844, 0.8056], ["H", "2i", 0.2021, 0.6326, 0.1768], ["H", "2i", 0.2944, 0.4528, 0.5827], ["H", "2i", 0.3343, 0.8581, 0.1236], ["H", "2i", 0.3346, 0.2721, 0.4838], ["H", "2i", 0.3554, 0.4303, 0.019], ["H", "2i", 0.4053, 0.8392, 0.97], ["H", "2i", 0.4711, 0.0898, 0.3157], ["S", "2i", 0.4975, 0.2148, 0.7023]], "relaxed_in": "r²SCAN+rVV10", "starting_structure": "a measured one from the Crystallography Open Database"}, "values": {"curie_temperature_K": null}, "ground_state": {"method": "r²SCAN+rVV10", "program": "dft", "energy_above_hull_meV_per_atom": 212, "magnetic_order": "ferromagnetic", "kind_of_order_is_decided_in_this_method": false}, "notes_on_the_results": {"notes": ["The fit is too poor for any of the figures below to be given as a value. Such a misfit comes from couplings of more than two spins, from orbitals that are filled differently in different orders, or from longer couplings than could be fitted.", "They are fitted to E = −Σ J e·e over pairs of unit vectors, so a positive J favours parallel spins. There are 3 couplings, out to 10.6 Å, which take in those of longer bonds. Of the couplings, 2 are too small to tell from none, and taken as none. The fit misses the energies by 0.01 meV per spin, where those energies span 0.03 meV per spin. The spins are Co 3.0 μB, by the orders' net moments.", "No coupling reaches 0.01 meV, so its spins are as good as free, and there are no values.", "The remaining notes are on the crystal's structure and ground state.", "The magnetic order is undecided, since the lowest states are too close to rank with confidence.", "The gap depends on the order: in r²SCAN+rVV10 and on the same k-points, another state, with opposed spins and no net moment, has a gap that is 0.06 eV wider.", "With one of its ions in another spin state, the crystal lies lower than in the state to which the values belong."]}, "run_times": {"this_property": ["r²SCAN+rVV10 single point, 12 runs (122 atoms, spin-polarised): from 30 s to 1.8 min (both of those: 12 k-points) on 16 vCPUs, summing to 9.4 min."]}}